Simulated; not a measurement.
{"formula": "C12H16FNO4", "space_group": "P-1", "property": "effective masses", "method": {"name": "r²SCAN+rVV10 without spin–orbit coupling or phonons, as the bare bands' conductivity masses, averaged over each edge's carriers at 300 K", "program": "The DFT code and BoltzTraP2 26.3.1"}, "notes": ["A carrier's mass is the harmonic mean over directions.", "The distance to the next band is the least at one k-point, among the states within 0.1 eV of the edge.", "A density-of-states mass gives the effective density of states at 300 K, and can lie under the conductivity mass where a band isn't parabolic.", "Values are capped at 50 mₑ. A heavier mass is only rough, and the interpolation's noise can make it far too light.", "Coordinates of k are in the reciprocal axes of the conventional cell.", "The remaining notes are on the crystal's structure and ground state.", "In a crystal of molecules, the gap in r²SCAN+rVV10 was typically 35 to 45% narrower than by G₀W₀ in our tests."], "structure": {"cell": {"a": 5.599, "b": 10.015, "c": 10.307, "alpha": 89.82, "beta": 84.3, "gamma": 82.34}, "sites": [["C", "2i", 0.0024, 0.2743, 0.2304], ["C", "2i", 0.0178, 0.6656, 0.3575], ["C", "2i", 0.037, 0.7, 0.226], ["C", "2i", 0.0727, 0.0285, 0.2249], ["C", "2i", 0.1764, 0.2718, 0.1075], ["C", "2i", 0.1996, 0.5749, 0.4052], ["C", "2i", 0.2418, 0.6476, 0.1445], ["C", "2i", 0.2407, 0.036, 0.1021], ["C", "2i", 0.3574, 0.1918, 0.5963], ["C", "2i", 0.3999, 0.5198, 0.3239], ["C", "2i", 0.4193, 0.5592, 0.1949], ["C", "2i", 0.4447, 0.8435, 0.5154], ["H", "2i", 0.0164, 0.3618, 0.2905], ["H", "2i", 0.054, 0.8582, 0.6106], ["H", "2i", 0.1126, 0.976, 0.7982], ["H", "2i", 0.1016, 0.2318, 0.815], ["H", "2i", 0.1265, 0.3588, 0.0473], ["H", "2i", 0.1327, 0.9423, 0.2839], ["H", "2i", 0.1842, 0.7243, 0.792], ["H", "2i", 0.1802, 0.5465, 0.5066], ["H", "2i", 0.2397, 0.1567, 0.3383], ["H", "2i", 0.2325, 0.9499, 0.0389], ["H", "2i", 0.2619, 0.6752, 0.0428], ["H", "2i", 0.2869, 0.0986, 0.6274], ["H", "2i", 0.3613, 0.2749, 0.1336], ["H", "2i", 0.4278, 0.0345, 0.1266], ["H", "2i", 0.438, 0.2333, 0.677], ["H", "2i", 0.4635, 0.5542, 0.6406], ["O", "2i", 0.1691, 0.2865, 0.5535], ["O", "2i", 0.1717, 0.1544, 0.0302], ["O", "2i", 0.2441, 0.896, 0.4821], ["O", "2i", 0.4903, 0.8208, 0.6313], ["N", "2i", 0.0676, 0.1508, 0.306], ["F", "2i", 0.3803, 0.4913, 0.8837]], "relaxed_in": "r²SCAN+rVV10", "starting_structure": "a measured one from the Crystallography Open Database"}, "values": {"electron_mass_mₑ": 13, "electron_masses_by_direction_mₑ": {"along a": 4.5, "at 4° from [01−1]": "over 50", "at 11° from [011]": "over 50"}, "electron_density_of_states_mass_mₑ": 8.9, "effective_density_of_conduction_states_at_300_K_per_cm3": 6.7e+20, "conduction_bottom_at": "zone-boundary point k = (0.5, 0.5, 0.5)", "distance_to_the_next_conduction_band_eV": 0.15, "hole_mass_mₑ": 8.1, "hole_masses_by_direction_mₑ": {"at 4° from a": 3.2, "at 9° from [011]": 19, "at 5° from [01−1]": "over 50"}, "hole_density_of_states_mass_mₑ": 7.5, "effective_density_of_valence_states_at_300_K_per_cm3": 5.2e+20, "valence_top_at": "zone-boundary point k = (0.5, 0.5, 0.5)", "distance_to_the_next_valence_band_eV": 0.02}, "ground_state": {"method": "r²SCAN+rVV10", "program": "dft", "energy_above_hull_meV_per_atom": 223, "magnetic_order": "none"}, "notes_on_the_results": {"notes": ["Electrons, whose edge lies at the zone-boundary point k = (0.5, 0.5, 0.5): 4.50 mₑ along a, 170 at 4° from [01−1] and 280 at 11° from [011], with a harmonic mean of 12.9. Their density-of-states mass, with all bands and valleys, is 8.90 mₑ. At the edge's own wavevector, the next band lies 0.23 eV higher. Among the states within 0.1 eV of the edge, that vertical distance falls to about 0.15 eV.", "Holes, whose edge lies at the zone-boundary point k = (0.5, 0.5, 0.5): 3.19 mₑ at 4° from a, 19.2 at 9° from [011] and 170 at 5° from [01−1], with a harmonic mean of 8.09. Their density-of-states mass, with all bands and valleys, is 7.54 mₑ. At the edge's own wavevector, the next band lies 0.10 eV lower. Among the states within 0.1 eV of the edge, that vertical distance falls to about 0.02 eV.", "The remaining notes are on the crystal's structure and ground state.", "Its volume ends 7% smaller than in the measured structure from which it began. The calculation leaves out thermal and zero-point expansion."], "on_the_method": {"known_error": "We have no test on crystals of molecules or on bands as narrow as its electrons' and holes', whose masses depend strongly on the functional, and whose real carriers often hop as small polarons."}}, "run_times": {"this_property": ["r²SCAN+rVV10 single point with band energies, 4 runs (68 atoms, 16 k-points): from 18 s (bands at 50 k-points) to 59 s (bands at 320 k-points) on 16 vCPUs (AMD EPYC), summing to 2.6 min.", "BoltzTraP2, band interpolation and Boltzmann transport (68 atoms, 4 bands, 186 irreducible k-points): 3 s on 4 vCPUs (AMD EPYC).", "Together these used 43 vCPU-minutes."]}}